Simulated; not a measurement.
{"material": "amorphous Al₀.₆Ta₀.₄O₁.₉ on Ge", "family": "amorphous insulators on silicon, germanium and other cubic channels", "design": {"channel": "Ge", "host": "Al", "guest": "Ta", "share": 0.4, "nitrogen": 0}, "what": "one periodic stack of amorphous Al₀.₆Ta₀.₄O₁.₉ and Ge(001), with two interfaces", "formula": "Al29Ta19Ge88O107", "method": "A stack is periodic, with two abrupt interfaces on Ge(001), and has no native oxide, interlayer, hydrogen or fixed charge. The insulator has just enough extra anions to take the electrons of the faces' cut bonds. The insulator was melted and quenched between the faces by the learned potential PET-MAD, with every mass set to 25 u, under restraints that keep the channel whole, its back bonds free of anions, the anions apart and the film unpolarised. Then r²SCAN relaxed it for up to about eight steps at one k-point, with the channel's inner planes held, and lined up the two sides by the potentials at their atoms. The insulator's edges are medians over 6 cells of the glass alone, which PET-MAD quenched and r²SCAN relaxed. They are from PBE0 with 1/ε∞ of exact exchange, in one snapshot of PET-MAD's zero-point and 300 K vibrations. The channel's edges are HSE06's at r²SCAN's lattice, with the valence edge raised as spin–orbit coupling raises r²SCAN's. The code is our DFT code, but for the channel's lattice and spin–orbit shift and the glass's ε∞, which are VASP's.", "check_against_measurements": {"summary": "This method failed its check, against internal photoemission from one group on 12 channels and photoemission from seven groups on silicon. Between channels, a change in the insulator's conduction edge over the channel's valence edge was 0.68 eV off (root mean square), where 0.5 was allowed and predicting no change gives 0.70. A change of insulator was 0.69 eV off for electrons, against 0.64, and 0.87 for holes, against 0.92. Without silica, both were about twice as far off as predicting no change. Against internal photoemission, the conduction edges of insulators other than silica lay 0.5 eV too low on silicon, on average, and 0.5 eV too high on germanium. Barriers for holes were 0.7 eV too high on average, and Al₂O₃'s and HfO₂'s on silicon 0.9 to 2.3 eV too high. Nine of the alloy channels weren't compared, SiGe among them. The channel's gap, which the barrier for electrons subtracts, is unchecked, as are the density, the permittivity and the bonds.", "properties": {}}, "caveats": ["The potential feels no long-range field, and it sets where the ions near the interface end up, and so the interface's dipole. Melting eight pairs again in r²SCAN moved their mean barriers by up to 0.7 eV, and the standard errors leave that out.", "A stack has a gap if r²SCAN gives it over 0.3 eV at its one k-point. The others are averaged in, and the mean is unsound if they are the majority.", "By our own rule, a cell is partly crystallised if its cations' strongest Bragg peak is over half a perfect crystal's. Glassy ones have 0.15 to 0.4 of it, and some lie between.", "The hybrid's gaps of these glasses can miss those of real films by about 2 eV either way. Silica's is 9.9 eV against a measured 8.9 (Afanas'ev and Stesmans, 2000)."], "against_photoemission": "This very pair wasn't compared. In the check's Al₂O₃ on Ge, the insulator's conduction edge over the channel's valence edge is 0.58 eV above one group's measured value, and the barrier for holes is 0.48 eV above what follows from that group's gap of the insulator. This design may miss by another amount.", "this_stack": {"electron_barrier_ev": 1.604, "hole_barrier_ev": 4.265, "r2scan_gap_at_one_k_point_ev": 0.838}, "mean_of_all_stacks": {"electron_barrier_ev": 2.31, "hole_barrier_ev": 3.56, "percent_with_a_gap": 100.0}, "partly_crystallised": false, "strongest_bragg_peak_of_the_cations": 0.169, "mean_atom_of_the_channel_faces": {"bonds_to_insulator_anions": 2.125, "bonds_to_insulator_cations": 0.062, "bonds_along_the_face": 0.0, "share_with_under_four_bonds": 0.0}, "largest_force_left_ev_angstrom": 0.042, "quench_ps": 13.8, "structure_from_learned_potential": {"lattice_angstrom": [[11.361, 0.0, 0.0], [0.0, 11.361, 0.0], [0.0, 0.0, 33.399]], "sites_fractional": [["Ge", 0.0318, 0.0147, 0.4217], ["Ge", 0.3025, 0.3117, 0.4299], ["Ge", 0.0082, 0.5326, 0.4347], ["Ge", 0.2656, 0.7814, 0.4225], ["Ge", 0.5137, 0.006, 0.4295], ["Ge", 0.7243, 0.2305, 0.4294], ["Ge", 0.51, 0.5104, 0.4166], ["Ge", 0.7026, 0.7249, 0.4259], ["Ge", 0.1299, 0.3909, 0.3904], ["Ge", 0.383, 0.14, 0.3885], ["Ge", 0.1308, 0.881, 0.3767], ["Ge", 0.3727, 0.634, 0.3812], ["Ge", 0.6289, 0.3678, 0.3807], ["Ge", 0.8772, 0.1313, 0.3875], ["Ge", 0.6207, 0.8778, 0.3822], ["Ge", 0.8645, 0.6235, 0.3872], ["Ge", 0.0052, 0.2573, 0.3448], ["Ge", 0.2605, 0.012, 0.341], ["Ge", 0.9951, 0.7473, 0.342], ["Ge", 0.2475, 0.5039, 0.3415], ["Ge", 0.5003, 0.2493, 0.3398], ["Ge", 0.7556, 0.0028, 0.3425], ["Ge", 0.4992, 0.7548, 0.3392], ["Ge", 0.753, 0.4988, 0.3409], ["Ge", 0.125, 0.125, 0.2976], ["Ge", 0.375, 0.375, 0.2976], ["Ge", 0.125, 0.625, 0.2976], ["Ge", 0.375, 0.875, 0.2976], ["Ge", 0.625, 0.125, 0.2976], ["Ge", 0.875, 0.375, 0.2976], ["Ge", 0.625, 0.625, 0.2976], ["Ge", 0.875, 0.875, 0.2976], ["Ge", 0.0, 0.0, 0.2551], ["Ge", 0.25, 0.25, 0.2551], ["Ge", 0.0, 0.5, 0.2551], ["Ge", 0.25, 0.75, 0.2551], ["Ge", 0.5, 0.0, 0.2551], ["Ge", 0.75, 0.25, 0.2551], ["Ge", 0.5, 0.5, 0.2551], ["Ge", 0.75, 0.75, 0.2551], ["Ge", 0.125, 0.375, 0.2126], ["Ge", 0.375, 0.125, 0.2126], ["Ge", 0.125, 0.875, 0.2126], ["Ge", 0.375, 0.625, 0.2126], ["Ge", 0.625, 0.375, 0.2126], ["Ge", 0.875, 0.125, 0.2126], ["Ge", 0.625, 0.875, 0.2126], ["Ge", 0.875, 0.625, 0.2126], ["Ge", 0.0, 0.25, 0.1701], ["Ge", 0.25, 0.0, 0.1701], ["Ge", 0.0, 0.75, 0.1701], ["Ge", 0.25, 0.5, 0.1701], ["Ge", 0.5, 0.25, 0.1701], ["Ge", 0.75, 0.0, 0.1701], ["Ge", 0.5, 0.75, 0.1701], ["Ge", 0.75, 0.5, 0.1701], ["Ge", 0.125, 0.125, 0.1276], ["Ge", 0.375, 0.375, 0.1276], ["Ge", 0.125, 0.625, 0.1276], ["Ge", 0.375, 0.875, 0.1276], ["Ge", 0.625, 0.125, 0.1276], ["Ge", 0.875, 0.375, 0.1276], ["Ge", 0.625, 0.625, 0.1276], ["Ge", 0.875, 0.875, 0.1276], ["Ge", 0.0009, 0.9996, 0.085], ["Ge", 0.2578, 0.2423, 0.0857], ["Ge", 0.0082, 0.4926, 0.0847], ["Ge", 0.2492, 0.7517, 0.0856], ["Ge", 0.5141, 0.992, 0.083], ["Ge", 0.7495, 0.2489, 0.0859], ["Ge", 0.5074, 0.4979, 0.0852], ["Ge", 0.7493, 0.7481, 0.083], ["Ge", 0.1374, 0.3623, 0.0424], ["Ge", 0.3934, 0.127, 0.0448], ["Ge", 0.1309, 0.8832, 0.0422], ["Ge", 0.3933, 0.6388, 0.0471], ["Ge", 0.6384, 0.3787, 0.0427], ["Ge", 0.8717, 0.1222, 0.0447], ["Ge", 0.6325, 0.8658, 0.0337], ["Ge", 0.8806, 0.6218, 0.0448], ["Ge", 0.9904, 0.2508, 0.0033], ["Ge", 0.2842, 0.9893, 0.0037], ["Ge", 0.0197, 0.7331, 0.004], ["Ge", 0.2606, 0.5124, 0.0085], ["Ge", 0.5029, 0.2668, 0.0017], ["Ge", 0.7969, 0.9748, 0.9965], ["Ge", 0.476, 0.7656, 0.9888], ["Ge", 0.792, 0.4747, 0.0004], ["Al", 0.8803, 0.1236, 0.6293], ["O", 0.6282, 0.3729, 0.5465], ["O", 0.9123, 0.037, 0.6718], ["O", 0.0135, 0.123, 0.505], ["O", 0.9474, 0.3477, 0.8814], ["Al", 0.8207, 0.4363, 0.9105], ["O", 0.8573, 0.7972, 0.8104], ["O", 0.2231, 0.8023, 0.4765], ["Al", 0.8287, 0.2296, 0.8768], ["Ta", 0.1202, 0.8481, 0.8804], ["O", 0.7877, 0.5146, 0.533], ["Al", 0.1514, 0.1282, 0.9349], ["O", 0.7313, 0.3646, 0.6779], ["Al", 0.246, 0.3315, 0.7704], ["Ta", 0.4373, 0.642, 0.6579], ["O", 0.3605, 0.4466, 0.7677], ["O", 0.3795, 0.8857, 0.4364], ["O", 0.7652, 0.3312, 0.4661], ["Al", 0.7624, 0.3653, 0.5161], ["O", 0.3714, 0.8759, 0.6745], ["O", 0.5954, 0.5642, 0.637], ["O", 0.4181, 0.3818, 0.9792], ["O", 0.9917, 0.6485, 0.7579], ["O", 0.5339, 0.8991, 0.6193], ["O", 0.9777, 0.5113, 0.4855], ["Al", 0.3606, 0.8986, 0.492], ["Ta", 0.1144, 0.3546, 0.8698], ["O", 0.1898, 0.2266, 0.6393], ["O", 0.7127, 0.4131, 0.8678], ["Ta", 0.9875, 0.4834, 0.7661], ["O", 0.0004, 0.4844, 0.8212], ["O", 0.5889, 0.3596, 0.615], ["O", 0.7389, 0.7646, 0.933], ["O", 0.6986, 0.9746, 0.7816], ["O", 0.3831, 0.8127, 0.751], ["O", 0.5854, 0.1767, 0.9698], ["O", 0.3429, 0.8484, 0.9915], ["O", 0.5441, 0.3529, 0.7103], ["Al", 0.6369, 0.0494, 0.7389], ["O", 0.0405, 0.9431, 0.8251], ["Al", 0.9216, 0.5984, 0.5258], ["O", 0.4172, 0.4773, 0.6711], ["O", 0.2906, 0.3018, 0.7176], ["O", 0.9883, 0.6711, 0.9539], ["O", 0.3444, 0.673, 0.8147], ["O", 0.8775, 0.5866, 0.8899], ["O", 0.9606, 0.1186, 0.7666], ["Al", 0.9762, 0.5272, 0.6097], ["Ta", 0.6105, 0.7667, 0.9003], ["Ta", 0.1767, 0.1432, 0.4997], ["O", 0.1785, 0.8212, 0.7695], ["O", 0.2732, 0.0173, 0.5093], ["O", 0.3488, 0.5117, 0.8812], ["Al", 0.5868, 0.2985, 0.87], ["O", 0.5149, 0.1314, 0.7575], ["Ta", 0.3657, 0.5167, 0.8245], ["O", 0.0618, 0.4073, 0.5917], ["Al", 0.8948, 0.1201, 0.5369], ["Al", 0.8587, 0.8729, 0.4903], ["O", 0.1423, 0.6225, 0.9969], ["O", 0.1154, 0.4001, 0.7533], ["Ta", 0.5274, 0.8004, 0.5709], ["O", 0.607, 0.7546, 0.7764], ["O", 0.8138, 0.4686, 0.6089], ["O", 0.146, 0.1001, 0.4421], ["O", 0.4061, 0.962, 0.8097], ["Al", 0.879, 0.7172, 0.9205], ["O", 0.9516, 0.8957, 0.7477], ["O", 0.535, 0.6931, 0.6982], ["O", 0.9081, 0.0885, 0.8792], ["O", 0.5263, 0.4864, 0.8254], ["O", 0.0891, 0.6683, 0.4372], ["Al", 0.6974, 0.1715, 0.936], ["O", 0.2689, 0.0788, 0.9616], ["O", 0.7835, 0.0424, 0.9463], ["Ta", 0.2642, 0.8136, 0.7086], ["O", 0.5079, 0.9732, 0.4823], ["Al", 0.5811, 0.4272, 0.6625], ["O", 0.9236, 0.9024, 0.9754], ["O", 0.6754, 0.1766, 0.8829], ["O", 0.625, 0.8921, 0.8622], ["O", 0.7404, 0.1285, 0.6107], ["O", 0.8079, 0.0054, 0.5131], ["O", 0.8163, 0.2487, 0.5448], ["O", 0.9201, 0.3857, 0.99], ["Ta", 0.4346, 0.4943, 0.9321], ["O", 0.6025, 0.6126, 0.444], ["O", 0.1339, 0.1237, 0.7123], ["O", 0.5957, 0.1371, 0.5356], ["O", 0.7349, 0.1803, 0.7422], ["O", 0.1214, 0.8937, 0.6928], ["O", 0.4865, 0.2307, 0.838], ["O", 0.2491, 0.8643, 0.8493], ["Ta", 0.6972, 0.8369, 0.8126], ["Ta", 0.4989, 0.017, 0.6588], ["Ta", 0.6679, 0.5022, 0.5825], ["O", 0.1823, 0.2609, 0.9075], ["Ta", 0.6237, 0.2095, 0.5835], ["O", 0.4076, 0.8173, 0.5344], ["O", 0.937, 0.2619, 0.6417], ["O", 0.0897, 0.2099, 0.8361], ["Al", 0.4021, 0.4041, 0.7179], ["O", 0.1738, 0.2125, 0.5538], ["O", 0.0216, 0.1598, 0.9611], ["O", 0.6122, 0.651, 0.5654], ["O", 0.2595, 0.2748, 0.4789], ["O", 0.0955, 0.9977, 0.9105], ["Ta", 0.0847, 0.2504, 0.5988], ["O", 0.4798, 0.6158, 0.9695], ["O", 0.9669, 0.5043, 0.6621], ["O", 0.4145, 0.7009, 0.608], ["O", 0.6323, 0.8943, 0.544], ["O", 0.5203, 0.369, 0.9102], ["Al", 0.6591, 0.2537, 0.7046], ["O", 0.8006, 0.2851, 0.9283], ["O", 0.2801, 0.6636, 0.6874], ["O", 0.7594, 0.5151, 0.9514], ["O", 0.1044, 0.5155, 0.8945], ["O", 0.844, 0.2134, 0.8224], ["O", 0.3687, 0.0964, 0.678], ["Al", 0.2496, 0.1886, 0.6855], ["O", 0.5059, 0.8248, 0.9376], ["Al", 0.1398, 0.608, 0.9409], ["O", 0.9716, 0.1103, 0.5862], ["O", 0.5727, 0.9313, 0.7109], ["O", 0.4123, 0.418, 0.4451], ["O", 0.9782, 0.6263, 0.5725], ["Al", 0.5311, 0.8008, 0.7342], ["O", 0.6479, 0.106, 0.4506], ["Ta", 0.9814, 0.0971, 0.8253], ["O", 0.7372, 0.8124, 0.4676], ["Al", 0.0698, 0.7745, 0.4747], ["Al", 0.6343, 0.544, 0.8565], ["Al", 0.3174, 0.8289, 0.802], ["O", 0.0599, 0.7173, 0.8415], ["O", 0.6203, 0.1173, 0.6846], ["O", 0.9871, 0.9064, 0.4599], ["Al", 0.8646, 0.3938, 0.6547], ["O", 0.1772, 0.7415, 0.9167], ["O", 0.2263, 0.3978, 0.8257], ["Ta", 0.0127, 0.7956, 0.7867], ["Ta", 0.422, 0.1224, 0.8017], ["Al", 0.93, 0.9862, 0.9246], ["O", 0.5088, 0.1323, 0.6145], ["O", 0.6866, 0.6852, 0.8485], ["Al", 0.0037, 0.5862, 0.8607], ["O", 0.5529, 0.6022, 0.8985], ["O", 0.28, 0.1893, 0.7879], ["O", 0.9396, 0.8448, 0.8975], ["O", 0.8656, 0.3788, 0.7563], ["Ta", 0.0177, 0.0122, 0.7125], ["Al", 0.6413, 0.0132, 0.5086], ["O", 0.9453, 0.7478, 0.5063], ["O", 0.2655, 0.5141, 0.9528], ["Al", 0.8479, 0.2309, 0.7704]]}, "structure_after_r2scan": {"lattice_angstrom": [[11.361, 0.0, 0.0], [0.0, 11.361, 0.0], [0.0, 0.0, 33.399]], "sites_fractional": [["Ge", 0.0253, 0.0089, 0.4193], ["Ge", 0.2989, 0.3085, 0.4282], ["Ge", 0.0053, 0.5274, 0.4324], ["Ge", 0.2585, 0.7752, 0.42], ["Ge", 0.5048, 0.9974, 0.4267], ["Ge", 0.7209, 0.2196, 0.4276], ["Ge", 0.5064, 0.5051, 0.4158], ["Ge", 0.6985, 0.7205, 0.424], ["Ge", 0.1279, 0.3875, 0.3896], ["Ge", 0.3796, 0.1374, 0.3884], ["Ge", 0.1261, 0.8767, 0.3751], ["Ge", 0.3701, 0.6292, 0.3806], ["Ge", 0.6255, 0.3618, 0.3806], ["Ge", 0.8737, 0.1263, 0.3861], ["Ge", 0.6164, 0.8724, 0.3808], ["Ge", 0.8605, 0.6183, 0.3869], ["Ge", 0.0032, 0.2542, 0.3438], ["Ge", 0.2582, 0.0099, 0.3404], ["Ge", 0.991, 0.7429, 0.3409], ["Ge", 0.2451, 0.501, 0.3404], ["Ge", 0.4967, 0.2463, 0.3389], ["Ge", 0.7518, 0.9991, 0.3414], ["Ge", 0.4953, 0.7508, 0.3382], ["Ge", 0.7492, 0.4947, 0.3403], ["Ge", 0.125, 0.125, 0.2976], ["Ge", 0.375, 0.375, 0.2976], ["Ge", 0.125, 0.625, 0.2976], ["Ge", 0.375, 0.875, 0.2976], ["Ge", 0.625, 0.125, 0.2976], ["Ge", 0.875, 0.375, 0.2976], ["Ge", 0.625, 0.625, 0.2976], ["Ge", 0.875, 0.875, 0.2976], ["Ge", 0.0, 0.0, 0.2551], ["Ge", 0.25, 0.25, 0.2551], ["Ge", 0.0, 0.5, 0.2551], ["Ge", 0.25, 0.75, 0.2551], ["Ge", 0.5, 0.0, 0.2551], ["Ge", 0.75, 0.25, 0.2551], ["Ge", 0.5, 0.5, 0.2551], ["Ge", 0.75, 0.75, 0.2551], ["Ge", 0.125, 0.375, 0.2126], ["Ge", 0.375, 0.125, 0.2126], ["Ge", 0.125, 0.875, 0.2126], ["Ge", 0.375, 0.625, 0.2126], ["Ge", 0.625, 0.375, 0.2126], ["Ge", 0.875, 0.125, 0.2126], ["Ge", 0.625, 0.875, 0.2126], ["Ge", 0.875, 0.625, 0.2126], ["Ge", 0.0, 0.25, 0.1701], ["Ge", 0.25, 0.0, 0.1701], ["Ge", 0.0, 0.75, 0.1701], ["Ge", 0.25, 0.5, 0.1701], ["Ge", 0.5, 0.25, 0.1701], ["Ge", 0.75, 0.0, 0.1701], ["Ge", 0.5, 0.75, 0.1701], ["Ge", 0.75, 0.5, 0.1701], ["Ge", 0.125, 0.125, 0.1276], ["Ge", 0.375, 0.375, 0.1276], ["Ge", 0.125, 0.625, 0.1276], ["Ge", 0.375, 0.875, 0.1276], ["Ge", 0.625, 0.125, 0.1276], ["Ge", 0.875, 0.375, 0.1276], ["Ge", 0.625, 0.625, 0.1276], ["Ge", 0.875, 0.875, 0.1276], ["Ge", 0.9993, 0.9997, 0.0849], ["Ge", 0.2556, 0.2441, 0.0857], ["Ge", 0.005, 0.4947, 0.0846], ["Ge", 0.2466, 0.7529, 0.085], ["Ge", 0.5118, 0.9934, 0.0826], ["Ge", 0.7473, 0.2495, 0.0855], ["Ge", 0.505, 0.4995, 0.0847], ["Ge", 0.7466, 0.7495, 0.0828], ["Ge", 0.1322, 0.3635, 0.0421], ["Ge", 0.3854, 0.1241, 0.0438], ["Ge", 0.1237, 0.8805, 0.0406], ["Ge", 0.3853, 0.6351, 0.0455], ["Ge", 0.6323, 0.3764, 0.0412], ["Ge", 0.8698, 0.1224, 0.0439], ["Ge", 0.6268, 0.8632, 0.0319], ["Ge", 0.8739, 0.6195, 0.0436], ["Ge", 0.9863, 0.2528, 0.003], ["Ge", 0.2765, 0.9853, 0.0025], ["Ge", 0.0097, 0.7315, 0.0022], ["Ge", 0.2476, 0.5145, 0.0075], ["Ge", 0.4959, 0.2615, 0.0012], ["Ge", 0.7928, 0.9736, 0.9961], ["Ge", 0.4664, 0.7582, 0.9888], ["Ge", 0.787, 0.4718, 0.999], ["Al", 0.8667, 0.1153, 0.6261], ["O", 0.6155, 0.3694, 0.5418], ["O", 0.9004, 0.0312, 0.6689], ["O", 0.9998, 0.1329, 0.5021], ["O", 0.9367, 0.34, 0.8787], ["Al", 0.8084, 0.4306, 0.9088], ["O", 0.8396, 0.7846, 0.8057], ["O", 0.2169, 0.7963, 0.4743], ["Al", 0.8163, 0.2234, 0.8749], ["Ta", 0.1063, 0.843, 0.8778], ["O", 0.7813, 0.5068, 0.531], ["Al", 0.1417, 0.121, 0.934], ["O", 0.7169, 0.3575, 0.6752], ["Al", 0.2326, 0.3267, 0.7685], ["Ta", 0.4235, 0.6288, 0.6527], ["O", 0.3471, 0.4411, 0.7648], ["O", 0.3695, 0.8828, 0.4335], ["O", 0.7632, 0.3191, 0.4646], ["Al", 0.7521, 0.3591, 0.5137], ["O", 0.3481, 0.8861, 0.6719], ["O", 0.5813, 0.5526, 0.6333], ["O", 0.4086, 0.373, 0.9773], ["O", 0.9807, 0.6429, 0.7546], ["O", 0.5181, 0.8913, 0.6166], ["O", 0.9734, 0.5061, 0.4835], ["Al", 0.3491, 0.8961, 0.4891], ["Ta", 0.104, 0.3463, 0.8681], ["O", 0.1716, 0.2233, 0.6381], ["O", 0.6999, 0.4038, 0.8659], ["Ta", 0.9717, 0.477, 0.762], ["O", 0.9843, 0.4788, 0.8171], ["O", 0.5821, 0.35, 0.6106], ["O", 0.7266, 0.7572, 0.9294], ["O", 0.681, 0.9634, 0.7783], ["O", 0.3663, 0.803, 0.7467], ["O", 0.5767, 0.1711, 0.9686], ["O", 0.3361, 0.8464, 0.9895], ["O", 0.5293, 0.3433, 0.7069], ["Al", 0.6228, 0.0414, 0.7359], ["O", 0.0228, 0.9352, 0.8228], ["Al", 0.9157, 0.592, 0.5235], ["O", 0.4022, 0.4646, 0.6673], ["O", 0.2739, 0.2972, 0.7153], ["O", 0.9765, 0.6646, 0.9518], ["O", 0.3313, 0.6673, 0.812], ["O", 0.8654, 0.5781, 0.887], ["O", 0.9479, 0.115, 0.7645], ["Al", 0.9624, 0.5219, 0.6078], ["Ta", 0.5955, 0.7577, 0.8979], ["Ta", 0.1653, 0.142, 0.4968], ["O", 0.1624, 0.8155, 0.7663], ["O", 0.2597, 0.0138, 0.5061], ["O", 0.3344, 0.5037, 0.8791], ["Al", 0.574, 0.2876, 0.8688], ["O", 0.5013, 0.1253, 0.7543], ["Ta", 0.3514, 0.5109, 0.8227], ["O", 0.0443, 0.401, 0.5887], ["Al", 0.8836, 0.1162, 0.5345], ["Al", 0.8538, 0.8676, 0.4884], ["O", 0.1364, 0.6273, 0.9938], ["O", 0.0991, 0.3903, 0.7516], ["Ta", 0.5164, 0.7959, 0.5678], ["O", 0.5904, 0.7434, 0.7714], ["O", 0.8011, 0.4652, 0.6068], ["O", 0.1361, 0.0983, 0.4398], ["O", 0.3912, 0.9529, 0.8051], ["Al", 0.8659, 0.7071, 0.9184], ["O", 0.937, 0.892, 0.746], ["O", 0.5167, 0.6915, 0.6922], ["O", 0.8962, 0.0824, 0.877], ["O", 0.5112, 0.4761, 0.8228], ["O", 0.0852, 0.6638, 0.4346], ["Al", 0.6887, 0.165, 0.9351], ["O", 0.2613, 0.07, 0.9591], ["O", 0.7769, 0.0375, 0.945], ["Ta", 0.2479, 0.8081, 0.7041], ["O", 0.497, 0.9677, 0.4797], ["Al", 0.5664, 0.415, 0.6584], ["O", 0.9162, 0.8972, 0.9734], ["O", 0.6647, 0.1682, 0.8819], ["O", 0.6091, 0.8803, 0.8583], ["O", 0.7287, 0.1106, 0.6062], ["O", 0.8012, 0.9987, 0.5117], ["O", 0.7976, 0.241, 0.5445], ["O", 0.9144, 0.3843, 0.9867], ["Ta", 0.4206, 0.485, 0.9311], ["O", 0.5994, 0.608, 0.4428], ["O", 0.1278, 0.1077, 0.7107], ["O", 0.5849, 0.1296, 0.5313], ["O", 0.7209, 0.1722, 0.7402], ["O", 0.1001, 0.8809, 0.6892], ["O", 0.4776, 0.218, 0.8357], ["O", 0.2322, 0.8591, 0.8452], ["Ta", 0.6789, 0.8239, 0.8087], ["Ta", 0.4857, 0.0151, 0.6553], ["Ta", 0.6567, 0.4957, 0.5787], ["O", 0.1734, 0.2517, 0.9048], ["Ta", 0.6177, 0.2005, 0.5787], ["O", 0.3961, 0.815, 0.532], ["O", 0.9192, 0.2552, 0.6383], ["O", 0.0784, 0.203, 0.8337], ["Al", 0.388, 0.3964, 0.7152], ["O", 0.1642, 0.2077, 0.5523], ["O", 0.0182, 0.1625, 0.961], ["O", 0.6021, 0.6454, 0.5623], ["O", 0.2496, 0.2725, 0.477], ["O", 0.0818, 0.9917, 0.909], ["Ta", 0.0714, 0.2445, 0.5961], ["O", 0.4672, 0.6066, 0.9665], ["O", 0.9531, 0.4965, 0.6602], ["O", 0.4019, 0.69, 0.6035], ["O", 0.6217, 0.8885, 0.5409], ["O", 0.5061, 0.3616, 0.9074], ["Al", 0.6467, 0.2466, 0.7026], ["O", 0.7896, 0.2802, 0.9262], ["O", 0.2684, 0.6611, 0.681], ["O", 0.7517, 0.5116, 0.9497], ["O", 0.0916, 0.5091, 0.8916], ["O", 0.8299, 0.2054, 0.8203], ["O", 0.362, 0.1052, 0.6734], ["Al", 0.2354, 0.1834, 0.6833], ["O", 0.4966, 0.8144, 0.9365], ["Al", 0.1272, 0.6028, 0.9384], ["O", 0.9607, 0.1049, 0.5833], ["O", 0.5557, 0.9258, 0.7077], ["O", 0.4079, 0.4134, 0.4443], ["O", 0.9661, 0.6224, 0.571], ["Al", 0.514, 0.7938, 0.7299], ["O", 0.6455, 0.093, 0.4489], ["Ta", 0.9679, 0.0911, 0.8233], ["O", 0.7308, 0.8125, 0.4652], ["Al", 0.0638, 0.7691, 0.472], ["Al", 0.6184, 0.5334, 0.8545], ["Al", 0.301, 0.8214, 0.7979], ["O", 0.0452, 0.7106, 0.8385], ["O", 0.6105, 0.1107, 0.6815], ["O", 0.9823, 0.9025, 0.4586], ["Al", 0.8497, 0.3872, 0.6519], ["O", 0.1647, 0.7342, 0.9128], ["O", 0.2131, 0.3918, 0.8229], ["Ta", 0.9975, 0.788, 0.7842], ["Ta", 0.4101, 0.1139, 0.7989], ["Al", 0.9168, 0.976, 0.9224], ["O", 0.5006, 0.1239, 0.61], ["O", 0.6695, 0.6738, 0.8445], ["Al", 0.9904, 0.5775, 0.8573], ["O", 0.5393, 0.5933, 0.8962], ["O", 0.2699, 0.1845, 0.7854], ["O", 0.9269, 0.8359, 0.895], ["O", 0.8486, 0.3722, 0.7536], ["Ta", 0.0046, 0.0036, 0.7097], ["Al", 0.6339, 0.006, 0.504], ["O", 0.939, 0.7406, 0.5035], ["O", 0.2511, 0.5061, 0.9512], ["Al", 0.8337, 0.2246, 0.7683]]}, "definitions": "The barrier for holes is the channel's valence edge less the insulator's, and that for electrons is the insulator's conduction edge less the channel's. By our own rule, the glass's valence edge passes over one filled level for every 20 anions, which in oxides usually puts it 0.2 to 0.7 eV under the highest, and with nitrogen can put it further. Its conduction edge passes over up to as many empty levels that are spread over fewer than ten atoms.", "run_times": ["r²SCAN and HSE06 on the channel's crystal in our DFT code (8 atoms): 44 s on 16 vCPUs (Intel Xeon).", "melt, quench and vibrations of the glass with PET-MAD, 6 runs (110 atoms): 2,132 to 2,252 s each on 4 vCPUs (AMD EPYC).", "r²SCAN relaxation of the glass in our DFT code, 6 runs (110 atoms): 205 to 323 s each on 16 vCPUs (AMD EPYC, Intel Xeon).", "levels of the glass in our DFT code, once with HSE06 and twice with dielectric-dependent PBE0, 6 runs (110 atoms): 183 to 778 s each on 16 vCPUs (AMD EPYC, Intel Xeon).", "melt and quench of the insulator on the channel with PET-MAD, 10 runs (243 atoms): 1,032 to 1,824 s each on 16 vCPUs (AMD EPYC).", "r²SCAN relaxation of the stack in our DFT code, 10 runs (243 atoms): 218 to 941 s each on 16 vCPUs (AMD EPYC, Intel Xeon)."]}